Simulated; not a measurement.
{"formula": "C15H20O3", "space_group": "P2_1", "property": "electric field gradients and quadrupole couplings", "method": {"name": "r²SCAN+rVV10", "program": "dft", "known_error": "In our tests on 74 crystals, 83 quadrupole couplings of various elements lay typically 10% from the measured ones, and within 25% four times in five, though small ones can be far off."}, "notes": ["The gradients are for atoms at rest. Vzz is the tensor's principal value of largest size. A coupling is the size of eQVzz/h, for the isotope's tabulated quadrupole moment Q (Stone, IAEA, INDC(NDS)-0833, 2021). A site's number counts its element's sites in the structure's order.", "Our tests had no ²H. Where water or a CH₃, NH₃ or NH₄ group turns, a measured coupling is an average, and can be far smaller.", "The remaining notes are on the crystal's structure and ground state.", "In a crystal of molecules, the gap in r²SCAN+rVV10 was typically 35 to 45% narrower than by G₀W₀ in our tests."], "caution": "Some of these results are doubtful; see the notes after them.", "values": {"sites": {"C1": {"Vzz_1e21_V_per_m2": 1.16, "asymmetry": 0.03}, "C2": {"Vzz_1e21_V_per_m2": 0.38, "asymmetry": 0.95}, "C3": {"Vzz_1e21_V_per_m2": 3.33, "asymmetry": 0.9}, "C4": {"Vzz_1e21_V_per_m2": 0.8, "asymmetry": 0.72}, "C5": {"Vzz_1e21_V_per_m2": 1.65, "asymmetry": 0.49}, "C6": {"Vzz_1e21_V_per_m2": 5.26, "asymmetry": 0.09}, "C7": {"Vzz_1e21_V_per_m2": 1.79, "asymmetry": 0.78}, "C8": {"Vzz_1e21_V_per_m2": -3.71, "asymmetry": 0.48}, "C9": {"Vzz_1e21_V_per_m2": -3.72, "asymmetry": 0.33}, "C10": {"Vzz_1e21_V_per_m2": 2.71, "asymmetry": 0.58}, "C11": {"Vzz_1e21_V_per_m2": 0.49, "asymmetry": 0.45}, "C12": {"Vzz_1e21_V_per_m2": -0.72, "asymmetry": 0.17}, "C13": {"Vzz_1e21_V_per_m2": 0.8, "asymmetry": 0.82}, "C14": {"Vzz_1e21_V_per_m2": 1.15, "asymmetry": 0.47}, "C15": {"Vzz_1e21_V_per_m2": 0.85, "asymmetry": 0.57}, "H1": {"Vzz_1e21_V_per_m2": 2.79, "asymmetry": 0.03, "isotope": "2H", "quadrupole_coupling_size_MHz": 0.193, "highest_NQR_line_MHz": 0.146}, "H2": {"Vzz_1e21_V_per_m2": 2.81, "asymmetry": 0.03, "isotope": "2H", "quadrupole_coupling_size_MHz": 0.194, "highest_NQR_line_MHz": 0.147}, "H3": {"Vzz_1e21_V_per_m2": 2.83, "asymmetry": 0.05, "isotope": "2H", "quadrupole_coupling_size_MHz": 0.195, "highest_NQR_line_MHz": 0.149}, "H4": {"Vzz_1e21_V_per_m2": 2.74, "asymmetry": 0.03, "isotope": "2H", "quadrupole_coupling_size_MHz": 0.189, "highest_NQR_line_MHz": 0.143}, "H5": {"Vzz_1e21_V_per_m2": 2.76, "asymmetry": 0.09, "isotope": "2H", "quadrupole_coupling_size_MHz": 0.191, "highest_NQR_line_MHz": 0.148}, "H6": {"Vzz_1e21_V_per_m2": 2.75, "asymmetry": 0.09, "isotope": "2H", "quadrupole_coupling_size_MHz": 0.19, "highest_NQR_line_MHz": 0.147}, "H7": {"Vzz_1e21_V_per_m2": 2.72, "asymmetry": 0.02, "isotope": "2H", "quadrupole_coupling_size_MHz": 0.188, "highest_NQR_line_MHz": 0.142}, "H8": {"Vzz_1e21_V_per_m2": 2.82, "asymmetry": 0.03, "isotope": "2H", "quadrupole_coupling_size_MHz": 0.195, "highest_NQR_line_MHz": 0.148}, "H9": {"Vzz_1e21_V_per_m2": 2.87, "asymmetry": 0.08, "isotope": "2H", "quadrupole_coupling_size_MHz": 0.199, "highest_NQR_line_MHz": 0.153}, "H10": {"Vzz_1e21_V_per_m2": 2.82, "asymmetry": 0.03, "isotope": "2H", "quadrupole_coupling_size_MHz": 0.195, "highest_NQR_line_MHz": 0.148}, "H11": {"Vzz_1e21_V_per_m2": 2.79, "asymmetry": 0.03, "isotope": "2H", "quadrupole_coupling_size_MHz": 0.193, "highest_NQR_line_MHz": 0.146}, "H12": {"Vzz_1e21_V_per_m2": 2.71, "asymmetry": 0.02, "isotope": "2H", "quadrupole_coupling_size_MHz": 0.187, "highest_NQR_line_MHz": 0.141}, "H13": {"Vzz_1e21_V_per_m2": 2.73, "asymmetry": 0.08, "isotope": "2H", "quadrupole_coupling_size_MHz": 0.189, "highest_NQR_line_MHz": 0.146}, "H14": {"Vzz_1e21_V_per_m2": 2.76, "asymmetry": 0.03, "isotope": "2H", "quadrupole_coupling_size_MHz": 0.191, "highest_NQR_line_MHz": 0.145}, "H15": {"Vzz_1e21_V_per_m2": 2.72, "asymmetry": 0.03, "isotope": "2H", "quadrupole_coupling_size_MHz": 0.188, "highest_NQR_line_MHz": 0.142}, "H16": {"Vzz_1e21_V_per_m2": 2.78, "asymmetry": 0.04, "isotope": "2H", "quadrupole_coupling_size_MHz": 0.192, "highest_NQR_line_MHz": 0.146}, "H17": {"Vzz_1e21_V_per_m2": 2.84, "asymmetry": 0.04, "isotope": "2H", "quadrupole_coupling_size_MHz": 0.196, "highest_NQR_line_MHz": 0.149}, "H18": {"Vzz_1e21_V_per_m2": 2.88, "asymmetry": 0.03, "isotope": "2H", "quadrupole_coupling_size_MHz": 0.199, "highest_NQR_line_MHz": 0.151}, "H19": {"Vzz_1e21_V_per_m2": 2.73, "asymmetry": 0.02, "isotope": "2H", "quadrupole_coupling_size_MHz": 0.189, "highest_NQR_line_MHz": 0.142}, "H20": {"Vzz_1e21_V_per_m2": 2.79, "asymmetry": 0.03, "isotope": "2H", "quadrupole_coupling_size_MHz": 0.193, "highest_NQR_line_MHz": 0.146}, "O1": {"Vzz_1e21_V_per_m2": 15.5, "asymmetry": 0.44, "Vzz_axis": "at 30° to its shortest bond (to C)", "isotope": "17O", "quadrupole_coupling_size_MHz": 9.58, "highest_NQR_line_MHz": 2.77}, "O2": {"Vzz_1e21_V_per_m2": -14.7, "asymmetry": 0.04, "Vzz_axis": "at 89° to its shortest bond (to C)", "isotope": "17O", "quadrupole_coupling_size_MHz": 9.1, "highest_NQR_line_MHz": 2.73}, "O3": {"Vzz_1e21_V_per_m2": 17.4, "asymmetry": 0.56, "Vzz_axis": "at 30° to its shortest bond (to C)", "isotope": "17O", "quadrupole_coupling_size_MHz": 10.7, "highest_NQR_line_MHz": 3.06}}}, "structure": {"cell": {"a": 7.185, "b": 8.048, "c": 11.234, "beta": 95.8}, "sites": [["C", "2a", -0.0257, 0.0017, 0.2302], ["C", "2a", 0.1838, 0.0444, 0.2588], ["C", "2a", 0.2047, 0.2299, 0.2564], ["C", "2a", 0.2243, 0.5, 0.1473], ["C", "2a", 0.2197, 0.3143, 0.1545], ["C", "2a", 0.2182, 0.7095, 0.4783], ["C", "2a", 0.2253, 0.2184, 0.0447], ["C", "2a", 0.2329, 0.2467, 0.4703], ["C", "2a", 0.2473, 0.9752, 0.3807], ["C", "2a", 0.2562, 0.0537, 0.0448], ["C", "2a", 0.265, 0.9518, 0.9348], ["C", "2a", 0.2843, 0.0725, 0.479], ["C", "2a", 0.2988, 0.9669, 0.1634], ["C", "2a", 0.3617, 0.0171, 0.602], ["C", "2a", 0.4896, 0.4759, 0.8021], ["H", "2a", 0.0472, 0.3677, 0.7645], ["H", "2a", 0.074, 0.5455, 0.8595], ["H", "2a", 0.1089, 0.5603, 0.7056], ["H", "2a", 0.1112, 0.5459, 0.0829], ["H", "2a", 0.1367, 0.7794, 0.5375], ["H", "2a", 0.1392, 0.6029, 0.4416], ["H", "2a", 0.1518, 0.8598, 0.9255], ["H", "2a", 0.2109, 0.5584, 0.2333], ["H", "2a", 0.2038, 0.2856, 0.9605], ["H", "2a", 0.2544, 0.0287, 0.8545], ["H", "2a", 0.2513, -0.011, 0.6592], ["H", "2a", 0.2572, 0.8366, 0.1543], ["H", "2a", 0.3485, 0.6654, 0.526], ["H", "2a", 0.3555, 0.5426, 0.1156], ["H", "2a", 0.3955, 0.8804, 0.939], ["H", "2a", 0.4454, 0.1173, 0.6453], ["H", "2a", 0.4162, 0.4249, 0.8742], ["H", "2a", 0.4508, 0.9083, 0.5988], ["H", "2a", 0.4453, 0.4066, 0.7207], ["H", "2a", 0.4457, 0.6053, 0.7888], ["O", "2a", 0.1818, 0.3165, 0.3601], ["O", "2a", 0.2266, 0.3374, 0.5562], ["O", "2a", 0.2552, 0.8097, 0.377]], "relaxed_in": "r²SCAN+rVV10", "starting_structure": "a measured one from the Crystallography Open Database"}, "ground_state": {"method": "r²SCAN+rVV10", "program": "dft", "energy_above_hull_meV_per_atom": 170, "magnetic_order": "none"}, "notes_on_the_results": {"notes": ["By Löwdin's projections, O1's p orbital along the axis of Vzz holds 1.27 electrons, and the two across it 1.71 each on average; O2's p orbital along the axis of Vzz holds 1.81 electrons, and the two across it 1.48 each on average; O3's p orbital along the axis of Vzz holds 1.26 electrons, and the two across it 1.72 each on average. These counts move charge from anions to cations, so they compare only between sites with like neighbours, and to about 0.03 electron. In our tests such counts followed large changes of a gradient, but not always those of about 10%.", "Where the asymmetry is near 1, Vzz's sign and axis say little.", "The remaining notes are on the crystal's structure and ground state.", "Its volume ends 9% smaller than in the measured structure from which it began. The calculation leaves out thermal and zero-point expansion."]}, "run_times": {"this_property": ["r²SCAN+rVV10 single point with electric field gradients (76 atoms, 72 k-points): 44 s on 16 vCPUs (Intel Xeon).", "r²SCAN+rVV10 single point (76 atoms, 72 k-points): 75 s on 16 vCPUs (Intel Xeon).", "Together these used 32 vCPU-minutes."]}}